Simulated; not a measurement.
{"formula": "FeOCl", "space_group": "Pmmn", "property": "how the gap and the moments change with volume and pressure", "method": {"name": "a calculation under pressure, starting from the crystal as relaxed in PBE+U (U = 3.5 eV on Fe)", "program": "our DFT code", "run_in": "PBE+U", "as_run": ["Our DFT code calculated the response to pressure, in PBE+U."], "in_general": "The crystal is held at 2% less and more volume, or 1% if its gap is narrow, with its shape and atoms relaxed, in the ground state's own method and magnetic order. The gap is that method's own, and not a hybrid's. No slope counts where the two sides differ widely, as when another band edge or spin state takes over. Our DFT code or VASP gives each cell's forces, stress, moments and levels. Our DFT code relaxes the atoms, and our own scripts do so for VASP, whose stress they correct for its cutoff. They also choose the cells and take differences."}, "notes": ["These calculations were built for searches that have targets. A number that is said to meet or count for no target, or not to be judged, is one that we don't rely on."], "values": {"gap's_slope_with_the_logarithm_of_the_volume_in_eV": null, "gap's_slope_with_pressure_in_meV_per_GPa": null, "least_direct_gap's_slope_with_the_logarithm_of_the_volume_in_eV": null, "growth_of_the_moments_for_1%_more_volume_in_%": null, "bulk_modulus_under_hydrostatic_pressure_in_GPa": null}, "structure": {"origin_choice": 2, "cell": {"a": 3.353, "b": 3.825, "c": 8.97}, "sites": [["Fe", "2a", 0.25, 0.25, 0.1027], ["O", "2b", 0.25, 0.75, 0.041], ["Cl", "2b", 0.25, 0.75, 0.7058]], "relaxed_in": "PBE+U (U = 3.5 eV on Fe)", "starting_structure": "a measured one from the Crystallography Open Database"}, "notes_on_the_results": {"notes": ["Our DFT code calculated the response to pressure, in PBE+U.", "Under pressure: the stress doesn't follow the strain smoothly, as happens near a transition, so the numbers that follow may be far off, and don't count as results. With 2% less and more volume (steps of 0.02 in ln V), and the shape and atoms relaxed, in the same magnetic order, the pressure changes by +0.09 and −0.04 GPa, which is a bulk modulus of 3.0 GPa. Each 1% of volume changes a by 0.01%, b by 0.01% and c by 0.99%. Since layers, chains and molecules are too easily squeezed without dispersion forces, that modulus can't be trusted, and nor can a slope per GPa, so neither counts for a target. The PBE+U gap changes by 0 meV when squeezed and by 0 meV when stretched, so dE/d ln V is 0.02 eV and dE/dP is −5.2 meV per GPa. The least direct gap changes by −1 meV when squeezed and by +1 meV when stretched, so its dE/d ln V is 0.04 eV and its dE/dP is −13.3 meV per GPa. The integral of the spin density's size, which is 1.45 μB per atom, changes by −0.02% when squeezed and by +0.01% when stretched, so d ln m/d ln V is 0.01."]}, "run_times": {"this_calculation": ["Our DFT code, PBE+U relaxation in a fixed cell, 7 runs (12 atoms, 180 k-points, spin-polarised): from 8 s (2 steps) to 52 s (5 steps) on 16 vCPUs, summing to 3.3 min.", "Our DFT code, PBE+U single point with band energies, 3 runs (12 atoms, 180 k-points, spin-polarised): from 8 s (bands at 62 k-points) to 22 s (bands at 68 k-points) on 16 vCPUs (AMD EPYC), summing to 49 s.", "Together these used 66 vCPU-minutes."]}}